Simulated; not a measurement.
{"formula": "PaPuO6", "space_group": "I4/m", "property": "magnetic ordering temperature, exchange couplings and magnons", "method": {"name": "r²SCAN fit to collinear orders' energies, with a classical Monte Carlo", "program": "The DFT code and UppASD 6.0.2", "known_error": "Our tests had too few crystals with such spins to give its error."}, "notes": ["The couplings are from the energies of collinear orders, with the relaxed crystal held. 14 runs were made, in cells of up to 32 atoms. The k-meshes have 16 to 36 points.", "The Curie–Weiss temperature is much rougher than an ordering temperature, and can have the wrong sign where couplings compete.", "With the same couplings, quantum spins S would have mean-field and Curie–Weiss temperatures (S + 1)/S times as large as these classical ones.", "The remaining notes are on the crystal's structure and ground state.", "Few compounds of Pa have been made, so a missing competing phase is likelier than usual.", "A partly filled 5f shell has several states in r²SCAN, and a calculation can end in one that is up to 0.1 eV per atom above the lowest, with another gap and another ranking of the magnetic orders.", "r²SCAN puts the filled 5f levels of plutonium too high and the empty ones too low, so the real gap may be much wider than r²SCAN's, as it was by 1.5 to 2 eV in our tests of three dioxides.", "With spin–orbit coupling a gap in r²SCAN is usually too narrow, so it needn't be nearer the real one than the gap without.", "r²SCAN can choose the wrong magnetic order, or give one to a crystal that really has none."], "caution": "Some of these results are doubtful; see the notes after them.", "structure": {"cell": {"a": 5.867, "c": 8.359}, "sites": [["Pa", "2a", 0, 0, 0], ["Pu", "2b", 0, 0, 0.5], ["O", "4e", 0, 0, 0.2345], ["O", "8h", 0.2363, 0.3129, 0]], "relaxed_in": "r²SCAN", "starting_structure": "a calculated one from the Alexandria database"}, "values": {"neel_temperature_K": null}, "ground_state": {"method": "r²SCAN", "program": "dft", "energy_above_hull_meV_per_atom": 129, "magnetic_order": "antiferromagnetic"}, "notes_on_the_results": {"notes": ["Because of the f moments of Pu, none of the figures below is given as a value.", "They are fitted to E = −Σ J e·e over pairs of unit vectors, so a positive J favours parallel spins. There are 4 couplings, out to 8.4 Å, which take in those of longer bonds. The fit misses the energies by 0.00 meV per spin, where those energies span 1.2 meV per spin. The spins are Pu 1.0 μB, by the orders' net moments. Spin–orbit coupling is left out, and the functional describes the f moments of Pu badly, so what follows may be far from the truth.", "The chief couplings in meV, each with the first atom's number of such neighbours and how their spins lie: Pu–Pu −0.03 (4 at 5.87 Å, half opposed), −0.04 (8 at 5.89 Å, half opposed), −0.20 (4 at 8.30 Å, opposed), −0.09 (2 at 8.36 Å, opposed).", "All of one atom's couplings add up to: Pu +0.99 meV. In such a sum each counts as positive where it favours this order. In the model, parallel spins lie 1.2 meV per spin above this order, with the structure held.", "In the model this order is stable against every small turn, so no spiral, canting or other order lies lower.", "In a classical Monte Carlo (UppASD) it orders at 2.7 K, against 3.8 K in mean field. The order's stiffness depends on distant couplings, which stand in for all longer ones, so the Monte Carlo's figure is rough. The Curie–Weiss temperature is −5.5 K for these classical spins.", "Magnons, by UppASD's linear spin-wave theory without anisotropy: their band is 2.4 meV wide, and long waves travel at 1.8 km/s in the fastest direction and 1.2 in the slowest. But the long waves depend too much on distant couplings for that to be given as a value.", "The remaining notes are on the crystal's structure and ground state.", "The ground state's moments on plutonium are the spins alone, without the orbital moments that spin–orbit coupling brings. The real moments on plutonium, and their order, may be quite different, or they may vanish."]}, "run_times": {"this_property": ["r²SCAN single point, 10 runs (spin-polarised): from 33 s (16 atoms, 36 k-points) to 77 s (32 atoms, 16 k-points) on 4 vCPUs, summing to 9.4 min.", "r²SCAN single point, 4 runs (32 atoms, 16 k-points, spin-polarised): 18 to 37 s each on 16 vCPUs, summing to 2.1 min.", "UppASD, classical Heisenberg Monte Carlo temperature scan with the model's ground state and spin waves (2 spins and 18 couplings per cell, supercells of some thousands of spins): 16 s on 16 vCPUs (Intel Xeon).", "Together these used 76 vCPU-minutes."]}}